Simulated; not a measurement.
{"formula": "Sr2Cu6Ge2P3", "space_group": "I4/mmm", "property": "electric field gradients and quadrupole couplings", "method": {"name": "r²SCAN", "program": "dft", "known_error": "In our tests on 74 crystals, 83 quadrupole couplings of various elements lay typically 10% from the measured ones, and within 25% four times in five, though small ones can be far off."}, "notes": ["The gradients are for atoms at rest. Vzz is the tensor's principal value of largest size. A coupling is the size of eQVzz/h, for the isotope's tabulated quadrupole moment Q (Stone, IAEA, INDC(NDS)-0833, 2021). A site's number counts its element's sites in the structure's order."], "caution": "Some of these results are doubtful; see the notes after them.", "structure": {"cell": {"a": 4.123, "c": 25.247}, "sites": [["Sr", "4e", 0, 0, 0.1519], ["Cu", "4d", 0, 0.5, 0.25], ["Cu", "8g", 0, 0.5, 0.05], ["Ge", "4e", 0, 0, 0.3983], ["P", "2a", 0, 0, 0], ["P", "4e", 0, 0, 0.3012]], "relaxed_in": "r²SCAN", "starting_structure": "a calculated one, made by putting other elements into a structure from the Materials Project or the Crystallography Open Database and relaxing it with the learned potential PET-OMat"}, "values": {"sites": {"Sr": {"Vzz_1e21_V_per_m2": 1.0, "asymmetry": 0.0, "isotope": "87Sr", "quadrupole_coupling_size_MHz": 7.36, "highest_NQR_line_MHz": 1.23}, "Cu1": {"Vzz_1e21_V_per_m2": -0.38, "asymmetry": 0.0, "Vzz_axis": "along c", "isotope": "63Cu", "quadrupole_coupling_size_MHz": 2.02, "highest_NQR_line_MHz": 1.01}, "Cu2": {"Vzz_1e21_V_per_m2": 0.71, "asymmetry": 0.76, "Vzz_axis": "at right angles to c", "isotope": "63Cu", "quadrupole_coupling_size_MHz": 3.8, "highest_NQR_line_MHz": 2.08}, "Ge": {"Vzz_1e21_V_per_m2": 11.1, "asymmetry": 0.0, "isotope": "73Ge", "quadrupole_coupling_size_MHz": 52.7, "highest_NQR_line_MHz": 8.78}, "P1": {"Vzz_1e21_V_per_m2": 1.07, "asymmetry": 0.0}, "P2": {"Vzz_1e21_V_per_m2": 5.67, "asymmetry": 0.0}}}, "ground_state": {"method": "r²SCAN", "program": "dft", "energy_above_hull_meV_per_atom": 41, "magnetic_order": "none"}, "notes_on_the_results": {"notes": ["At Cu1, a coarser mesh of k-points changes the gradient by 18%.", "At Cu2, a coarser mesh of k-points changes the gradient by 6%.", "By Löwdin's projections, Cu1's d orbitals hold 9.75 electrons, and dxy + dx²−y² − (dxz + dyz)/2 − dz² is +0.01, with z along the axis of Vzz; Cu2's d orbitals hold 9.72 electrons, and dxy + dx²−y² − (dxz + dyz)/2 − dz² is −0.03, with z along the axis of Vzz. These counts move charge from anions to cations, so they compare only between sites with like neighbours, and to about 0.03 electron. A positive imbalance makes Vzz more positive, but uneven p orbitals, which aren't counted, often outweigh it.", "At Sr, Ge, P1 and P2, a coarser mesh of k-points may change the gradient by up to a quarter, or by 0.04 × 10²¹ V/m² where it is small."]}, "run_times": {"this_property": ["r²SCAN single point with electric field gradients (13 atoms, 1,024 k-points): 19 s on 16 vCPUs (AMD EPYC).", "r²SCAN single point with electric field gradients (13 atoms, 400 k-points): 33 s on 4 vCPUs (AMD EPYC).", "r²SCAN single point (13 atoms, 400 k-points): 36 s on 4 vCPUs (AMD EPYC).", "Together these used 9.7 vCPU-minutes."]}}